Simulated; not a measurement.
{"formula": "Sr3Mg2As4", "space_group": "C2/m", "property": "orbital make-up of the electronic states", "method": {"name": "r²SCAN+rVV10, with Löwdin's projections of the states", "program": "our DFT code", "known_error": "In our tests on 61 crystals, our DFT code and VASP agreed within 0.05 eV on a centre and 1 point on a share nine times in ten, but another choice of orbitals often changes a share by 10 to 60% of itself, and typically moves a centre by 0.1 eV, or by 0.3 for an early metal's d and 0.7 for a metal's p."}, "notes": ["Our DFT code projects the states on free atoms' orbitals, made orthogonal by Löwdin's method, and our own script averages over energy, so counts and shares are approximate.", "A shell's centre is the mean energy of the middle 80% of its filled states, over all its element's atoms, and its marks are the means around their 10% and 90% points. Its count includes its share of the bonds, so a formally empty shell has one too.", "Energies are from the Fermi level, and states are counted down to −17 eV. A shell may have gaps between its marks, so its centre is a mean and needn't be a level. Weight in a distant band can pull a mark far out, and the centre too.", "Densities of states are of both spins, and are converged to about 5%, except beside narrow peaks and in dips. Those at the Fermi level are averaged over about 0.1 eV, so beside a steep edge they take in its tail.", "The rest of the states lies in shells that aren't named, such as most elements' outer s, or in no orbital, as between the atoms. Most metals' empty p shells aren't projected on, so their neighbours' counts and shares take in part of that weight.", "The empty d shell of Sr is projected on for the shares, and not for the counts.", "The d shell of Sr is wide enough to take in part of the neighbours' states, so its weight at the Fermi level can be too high."], "caution": "The crystal's structure or ground state is in some doubt; see the notes after the results.", "values": {"filled_shells": {"As 4s": {"electrons_per_atom": 1.8, "centre_eV": -10.3, "lower_mark_eV": -11.8, "upper_mark_eV": -8.2}, "As 4p": {"electrons_per_atom": 4.7, "centre_eV": -2.2, "lower_mark_eV": -3.9, "upper_mark_eV": -0.9}}, "states_at_the_fermi_level_per_eV_per_atom": 0.082, "mean_states_per_eV_per_atom_in_ranges_from_the_fermi_level": {"−1.5 to 0 eV": 0.48, "−0.3 to 0 eV": 0.07, "0 to 0.3 eV": 0.069, "0 to 1.5 eV": 0.12}, "shares_at_the_fermi_level_percent": {"As 4p": 59, "Sr 4d": 29, "As 4s": 5, "the rest": 7}, "states_at_the_fermi_level_per_eV_per_atom_of_its_element": {"Sr 4d": 0.072, "As 4s": 0.01, "As 4p": 0.11}}, "structure": {"cell": {"a": 16.299, "b": 4.422, "c": 7.064, "beta": 111.91}, "sites": [["Sr", "2a", 0, 0, 0], ["Sr", "4i", 0.1398, 0, 0.5617], ["Mg", "4i", 0.3246, 0, 0.021], ["As", "4i", 0.2084, 0, 0.2003], ["As", "4i", 0.4916, 0, 0.3165]], "relaxed_in": "r²SCAN+rVV10", "starting_structure": "a calculated one from the Alexandria database"}, "ground_state": {"method": "r²SCAN+rVV10", "program": "our DFT code", "energy_above_hull_meV_per_atom": 41, "magnetic_order": "none"}, "notes_on_the_results": {"notes": ["Within 1.5 eV of the Fermi level the density of states, per eV and atom and averaged over about 0.1 eV, is highest (0.84) at −1.00 eV. Within 1.5 eV of the Fermi level it is lowest (0.063) at −0.05 eV.", "The remaining notes are on the crystal's structure and ground state.", "The ground state's bands, in r²SCAN+rVV10, touch or overlap only slightly, and that functional can close a real gap."]}, "run_times": {"this_property": ["Our DFT code, r²SCAN+rVV10 single point with density of states, 2 runs (9 atoms, 486 k-points, 2,560-point k-mesh for the density of states): 53 to 54 s each on 16 vCPUs (AMD EPYC).", "Of these, the runs added for the analysis of the shells (methods run: r²SCAN+rVV10) used 14 vCPU-minutes.", "Of these, the runs added for the analysis of the Fermi level (methods run: r²SCAN+rVV10) used 14 vCPU-minutes.", "A calculation may also rest on runs that weren't added for it."]}}